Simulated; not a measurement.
{"property": "adsorption energy", "adsorbate": "SiH2(NEt2)2", "adsorbate_name": "bis(diethylamino)silane", "adsorbate_formula": "C8H22N2Si", "surface": "bare bixbyite Y₂O₃(111)", "series": ["Adsorption of the disubstituted silanes, SiH2X2, on bare bixbyite Y₂O₃(111), changing the group X", "Adsorption of SiH2(NEt2)2 on bare oxides, changing the oxide", "Adsorption of SiH2(NEt2)2 on bixbyite Y₂O₃(111), changing how the surface is ended"], "definition": "The energy of the slab with one adsorbate, less those of the relaxed clean slab and the free adsorbate, so that a negative one means binding. It has no zero-point, thermal or spin–orbit term.", "method": "Plane-wave PAW DFT, with a dipole correction and Gaussian smearing of 0.01 eV, extrapolated to none. r²SCAN+rVV10 relaxed the slabs at a cutoff of 570 eV with the Γ point. rev-vdW-DF2, RPBE-D3, HSE06-D3 and ωB97M-V are self-consistent single points on those structures, at 510 eV (570 for ωB97M-V). D3 is the dftd3 library's, with zero damping for RPBE and Becke–Johnson damping for HSE06. The free adsorbate is in a box, at Γ, relaxed from a conformer that the learned potential OrbMol chose. The DFT code's cutoffs are the middle of a smooth edge, and its single points have its search for lower electronic states. The slab's runs have no spin, and that with the adsorbate was tested for a magnetic state.", "slab": "The slab was cut from the bulk crystal, with 3 trilayers, of which the lowest is held. Its back is bare and relaxed. Its cell has 72 O and 48 Y, and one adsorbate on one side, which is 0.52 per nm².", "search": "The learned potential PET-MAD with D3 and another learned potential proposed poses from 240 starts and 48 further moves. DFT took a few steps in 10 trials, and went on to relax 3. The search was for the whole molecule, and didn't look for its reactions, whose products may lie much lower. Starts were put in contact, so a barrier may lie between the gas and a structure here.", "known_errors": "Against 25 measured energies of small molecules on bare MgO, TiO₂ and ZnO, r²SCAN+rVV10 passed our check. It missed them by 0.12 eV on average (20% of their mean), always binding too strongly, and changes between like cases by 0.08 eV (23%). The other methods' errors in the energies were 9% in rev-vdW-DF2, 17% in RPBE-D3, 24% in HSE06-D3 and 19% in ωB97M-V. None of those adsorbates had Si, so this case counts as unchecked. In 76 adsorptions of molecules on silicon and, less often, its oxide and nitride, mostly weak ones, the mean differences from our values corrected to CCSD(T) were 8% (0.05 eV) for r²SCAN+rVV10, 10% for rev-vdW-DF2, 12% for ωB97M-V, 15% for RPBE-D3 and 17% for HSE06-D3. In 70 random cases, two searches that were at least as thorough as this one differed by over 0.05 eV in five (by up to 1.2 eV, or about 50%), and in a sixth only one of them found a minimum with the molecule whole. So a lower structure is missed in a few per cent or more. In 25 cases, 1.3 to 2 times the area moved the energy by 0.02 eV on average (1%), and 0.19 at most. In 27 cases on nine crystalline faces, a slab half as thick again moved it by 0.01 eV on average (1%) and 0.08 at most, but on rutile TiO₂(110) the thickness moved it by up to 0.3 eV (12%).", "adsorption_energy_eV": {"r²SCAN+rVV10": -2.38, "rev-vdW-DF2": -1.96, "RPBE-D3": -1.95, "HSE06-D3": -2.7, "ωB97M-V": -2.49}, "agreement": "The 5 functionals agree on the sign. They span 0.75 eV, or 32% of r²SCAN+rVV10's value.", "log10_of_the_desorption_rate_per_s": {"about": "Only an estimate, which takes the binding energy for the barrier. Its prefactor of 1e16 per second is assumed, and could be off by two or three powers of ten. Each 0.1 eV of error in the energy is about another, and r²SCAN+rVV10 mostly binds too strongly, so the true rate is probably higher, and may lie outside the range. A reaction may come first.", "150 °C": {"r²SCAN+rVV10": -12, "range_over_the_functionals": [-16, -7]}, "300 °C": {"r²SCAN+rVV10": -5, "range_over_the_functionals": [-8, -1]}}, "in_r²SCAN+rVV10": {"geometry": {"about": "A bond here is a distance within 0.4 Å of the sum of two covalent radii, or 0.3 Å with H.", "binding": "Its Si is bonded to 1 O of the surface; 1 of its H is bonded to 1 Y of the surface; 1 of its N is bonded to 1 Y of the surface.", "bonds_to_the_surface": {"adsorbate Si (which had bonds to 2 H and 2 N) to surface O (which had bonds to 3 Y)": {"ang": [1.72], "bond_index_ICOBI": [0.61]}, "adsorbate H (which had bonds to 1 Si) to surface Y (which had bonds to 5 O)": {"ang": [2.27], "bond_index_ICOBI": [0.18]}, "adsorbate N (which had bonds to 2 C and 1 Si) to surface Y (which had bonds to 5 O)": {"ang": [2.68], "bond_index_ICOBI": [0.23]}}, "height_of_its_lowest_Si_over_the_outermost_O_ang": 1.37, "its_most_changed_bonds_free_and_adsorbed_ang": {"Si–N": [[1.711, 1.861], [1.713, 1.76]], "Si–H": [[1.491, 1.622], [1.489, 1.511]], "C–N": [[1.458, 1.478], [1.455, 1.466], [1.457, 1.448], [1.455, 1.464]]}, "angles_free_and_adsorbed_deg": {"at its bonded N": [[115.8, 119.7, 124.4], [111.9, 116.2, 119.0]]}, "largest_move_in_the_slab_but_for_H_ang": {"O": 0.18}, "shortest_distance_to_its_periodic_images_ang": 6.83}, "parts_of_the_energy_eV": {"straining_the_slab": 0.48, "straining_the_adsorbate": 2.0, "joining_the_two_in_those_shapes": -4.86}, "rVV10's_term_within_the_whole_eV": -0.76, "bader_charges_e": {"net_on_the_adsorbate's_atoms": 0.0, "at_its_closest_bonds_before_and_after": {"adsorbate Si (which had bonds to 2 H and 2 N)": [3.02, 3.08], "surface O (which had bonds to 3 Y)": [-1.46, -1.6], "adsorbate H (which had bonds to 1 Si)": [-0.72, -0.72], "adsorbate N (which had bonds to 2 C and 1 Si)": [-1.55, -1.44]}}, "dipole_of_the_free_adsorbate_debye": 1.08, "shift_of_the_vacuum_level_on_adsorption_eV": -0.06, "other_relaxed_structures": [{"binding": "2 of its N are each bonded to 1 Y of the surface; its Si is bonded to 1 O of the surface.", "closest_bonds": ["adsorbate N (which had bonds to 2 C and 1 Si) to surface Y (which had bonds to 5 O), 2.48 Å", "adsorbate N (which had bonds to 2 C and 1 Si) to surface Y (which had bonds to 5 O), 2.50 Å"], "energy_from_the_same_zero_eV": -2.26}, {"binding": "Its Si is bonded to 1 O of the surface; 2 of its H are each bonded to 1 Y of the surface; 1 of its N is bonded to 1 Y of the surface; 1 of its C is bonded to 1 Y of the surface.", "closest_bonds": ["adsorbate Si (which had bonds to 2 H and 2 N) to surface O (which had bonds to 3 Y), 1.72 Å", "adsorbate H (which had bonds to 1 Si) to surface Y (which had bonds to 5 O), 2.32 Å"], "energy_from_the_same_zero_eV": -2.15}], "structure": {"about": "In Å, from the slab's nearest atom, with z along the outward normal.", "cell_ang": [[14.966, 0.0, 0.0], [-7.483, 12.961, 0.0], [0.0, 0.0, 32.0]], "adsorbate": ["Si 0.27 -0.37 1.65", "H -0.11 0.98 2.19", "H 0.73 -1.87 1.23", "C 2.44 1.02 4.13", "C 2.42 1.21 2.62", "N 2.09 0.00 1.84", "C 3.02 -1.10 2.11", "C 4.45 -0.80 1.68", "H 1.49 0.58 4.46", "H 3.25 0.38 4.47", "H 2.55 1.99 4.63", "H 1.69 1.98 2.36", "H 3.40 1.60 2.30", "H 3.01 -1.38 3.17", "H 2.64 -1.97 1.57", "H 4.92 -0.01 2.27", "H 4.42 -0.46 0.63", "H 5.10 -1.68 1.74", "C -1.72 -0.15 4.74", "C -2.02 -0.39 3.26", "N -0.99 -1.17 2.58", "C -1.12 -2.60 2.79", "C -2.15 -3.28 1.88", "H -0.83 0.47 4.84", "H -1.55 -1.08 5.28", "H -2.55 0.37 5.22", "H -2.99 -0.90 3.15", "H -2.14 0.56 2.75", "H -0.15 -3.08 2.63", "H -1.40 -2.80 3.83", "H -3.14 -2.81 1.99", "H -1.82 -3.20 0.84", "H -2.27 -4.34 2.13"], "nearest_atoms_of_the_slab": ["O 0.00 0.00 0.00", "Y 0.17 -2.11 -0.96", "O 5.65 -0.99 -1.54", "Y 6.11 1.01 -0.59", "Y 4.20 -2.58 -0.96", "Y 2.04 0.90 -0.68", "Y -3.91 -2.22 -0.59", "O 1.84 3.06 -0.19", "O 2.30 -1.38 -1.16", "O 6.03 -3.52 -0.18", "O -1.92 -1.58 -1.50", "O 4.02 1.58 -1.35", "O 0.04 -4.29 -1.13", "O -3.37 -4.30 -1.38", "Y -1.75 -5.76 -0.75", "O -3.69 -0.21 0.27", "O -1.65 2.75 -0.06", "O 7.69 -0.20 0.29", "O -5.68 -3.44 -0.02", "Y -2.03 0.70 -0.80", "Y 7.63 -2.13 -0.77", "Y 3.91 3.85 -0.52", "O -3.56 -6.91 -0.16", "O 5.91 3.16 -0.03"]}}, "orbital_levels_from_the_vacuum_eV": {"about": "A thin slab's edges differ from a thick crystal's, and may be those of either face. An empty level within 1.2 eV of the vacuum is left out.", "r²SCAN+rVV10": {"clean_slab_over_the_whole_zone": {"highest_filled": -5.7, "lowest_empty": -2.19}, "free_adsorbate": {"highest_filled": -4.99}, "with_the_adsorbate_on_the_mesh": {"highest_filled": -5.07, "lowest_empty": -2.07, "shares_of_those_on_the_adsorbate": [0.95, 0.02]}}, "HSE06": {"clean_slab_over_the_whole_zone": {"highest_filled": -6.37, "lowest_empty": -1.99}, "free_adsorbate": {"highest_filled": -5.65}, "with_the_adsorbate_on_the_mesh": {"highest_filled": -5.68, "lowest_empty": -1.9, "shares_of_those_on_the_adsorbate": [0.95, 0.01]}}}, "runs_below": "They are those on the slab with its adsorbate, and any that ran out of memory. The references' had like inputs, and are left out with their warnings. The first steps were stopped after six on purpose, which the DFT code can call a failure.", "run_times": ["relaxations with a learned potential, and not DFT (153 atoms): 49 s on one shared H100.", "search for poses with the learned potential PET-MAD-S 1.6.0 and D3 (153 atoms): 2,431 s on 16 vCPUs (AMD EPYC).", "r²SCAN+rVV10 first steps from several poses in the DFT code, 3 runs (153 atoms): 718 to 2,195 s each on 8 vCPUs (AMD EPYC, Intel Xeon).", "r²SCAN+rVV10 relaxation, 3 runs (153 atoms): 355 to 1,274 s each on 8 vCPUs (AMD EPYC, Intel Xeon).", "r²SCAN+rVV10 single point, 3 runs (153 atoms): 195 to 605 s each on 16 vCPUs (AMD EPYC, Intel Xeon).", "rev-vdW-DF2 and RPBE single points (153 atoms): 71 s on 8 vCPUs (AMD EPYC).", "HSE06 single point (153 atoms): 823 s on 8 vCPUs (AMD EPYC).", "run in the DFT code that needed more memory: 351 s on 8 vCPUs (AMD EPYC).", "ωB97M-V single point (153 atoms): 3,226 s on 16 vCPUs (Intel Xeon)."]}